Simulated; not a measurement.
{"guest": "F", "face": "Ti(0001)", "about": "F in place of Ti, from the face inwards. That bears on whether it gathers at the face of a growing film of Ti, or is buried in it.", "method": "Plane-wave PAW DFT in VASP 6.6.1, with its usual datasets at 450 eV. rev-vdW-DF2 made the structures, from the proposals of the learned potential PET-MAD. RPBE, BEEF-vdW and r²SCAN+rVV10 are single points on those, with all lengths scaled to each one's own lattice. The face is an ideal one, in a small cell with no other defect, and energies are electronic unless they say otherwise. The slab is Ti42, 11.5 Å thick with its lowest 14 atoms held, in a cell of 0.51 nm² by 25 Å. Its k-mesh is 3×3 for structures and 5×5 for energies, which are extrapolated from a Gaussian smearing of 0.2 eV, and have a dipole correction. The slab's runs have no spin, and each state was tested for a magnet from one start in rev-vdW-DF2. Against rev-vdW-DF2's, lengths are +1.8% in RPBE, +0.7% in BEEF-vdW, +0.6% in r²SCAN+rVV10. The guest is counted from HF less ½ H2, in the gas, and the atom that it replaces from solid Ti.", "search": "One Ti atom was replaced in each of 3 of its planes. At each site, PET-MAD relaxed 32 starts up to 1.5 Å off the site, and DFT the lowest one or two that stayed within 2.4 Å of it and left the other atoms on theirs. Any structure in which whole planes of the film had slid was set aside, even if lower, since these values are for the unfaulted film. The guest may be lower between the atoms, on top of the face, or where a neighbour has filled the site, none of which is sought here, and nor is any barrier.", "known_errors": ["Our check against measurements, mostly quoted ones, had only lone atoms in pure metals, with no halogen and only two on a lattice site. It added the interstitials' zero-point energies. For the deepest H's energy against the enthalpy of solution in the bulk, in 14 cases (H), rev-vdW-DF2 was off by a mean 0.11 eV (24% of their mean size), and by 21% in the changes between them, which met our mark. The first figure is 42% in RPBE, 52% in BEEF-vdW and 23% in r²SCAN+rVV10. For the face's state against the deepest, beside the enthalpy of segregation, in 15 cases (C, S, Si and H), rev-vdW-DF2 was off by a mean 0.29 eV (23% of their mean size), and by 56% in the changes between them, which missed our mark. The first figure is 25% in RPBE, 25% in BEEF-vdW and 30% in r²SCAN+rVV10. Those on a lattice site were off by 0.70 eV (50%) and 0.75 eV (79%), against measurements that we had marked beforehand as weak.", "In random samples, the differences between a case's states and tops moved by a mean 0.01 eV (1% of their mean size) and at most 0.10 eV, in 174 cases, with two more k-points each way in rev-vdW-DF2. Lone atoms' formation energies then moved by a mean 0.01 eV (1% of their mean size) and at most 0.14 eV, in 171 cases. The Bader charges' grid wasn't tested.", "Our DFT code, a second code with its own datasets, differed on the energies between states and tops by a mean 0.02 eV (1% of their mean size) and at most 0.14 eV, in 122 cases, and in r²SCAN+rVV10 by a mean 0.02 eV (1% of their mean size) and at most 0.15 eV, in 122 cases. It didn't repeat the formation energies.", "On lattice sites, a larger slab moved those differences in rev-vdW-DF2 by a mean 0.11 eV (13% of their mean size) and at most 0.53 eV, in 18 cases, and the formation energies by a mean 0.09 eV (5% of their mean size) and at most 0.59 eV, in 20 cases.", "Between the atoms, a larger slab moved those differences in rev-vdW-DF2 by a mean 0.08 eV (4% of their mean size) and at most 0.37 eV, in 9 cases, and the formation energies by a mean 0.05 eV (4% of their mean size) and at most 0.20 eV, in 9 cases.", "With three times the starts, on the same potential, 1 of 119 states and 1 of 15 tops were new or over 0.05 eV lower."], "sites": [{"site_under_the_outermost_atoms_Å": 0.0, "outcome": "No minimum was found with the guest on that site. DFT's starts ended 3 with the guest over 2.4 Å from the site."}, {"site_under_the_outermost_atoms_Å": 2.2, "the_guest_lies": "beside or over the vacancy, rather than in it", "formation_energy_eV": {"rev-vdW-DF2": 0.6, "RPBE": 1.22, "BEEF-vdW": 0.87, "r²SCAN+rVV10": 0.51, "range": "0.71 eV, 89% of their mean size", "signs": "agree"}, "energy_over_that_at_4.5_Å_eV": {"rev-vdW-DF2": 0.28, "RPBE": 0.41, "BEEF-vdW": 0.3, "r²SCAN+rVV10": 0.23, "range": "0.18 eV, 59% of their mean size", "signs": "agree"}, "in_rev-vdW-DF2": {"move_off_the_site_Å": 1.13, "height_over_the_clean_face's_outermost_atoms_Å": -1.38, "nearest_neighbours_Å": {"Ti": [2.1, 2.11, 2.12, 2.13, 2.18]}, "bader_charge_e": -0.88, "largest_move_of_a_film_atom_Å": 0.68, "it_and_its_neighbours_Å": "F 0.00 0.00 -1.38; Ti -0.98 0.16 0.48; Ti 1.61 1.13 -0.62; Ti -1.60 -1.14 -2.18; Ti 1.07 -1.64 -0.55; Ti -1.09 1.73 -2.15"}}, {"site_under_the_outermost_atoms_Å": 4.5, "the_guest_lies": "beside or over the vacancy, rather than in it", "formation_energy_eV": {"rev-vdW-DF2": 0.32, "RPBE": 0.81, "BEEF-vdW": 0.57, "r²SCAN+rVV10": 0.28, "range": "0.53 eV, 107% of their mean size", "signs": "agree"}, "in_rev-vdW-DF2": {"move_off_the_site_Å": 1.86, "height_over_the_clean_face's_outermost_atoms_Å": -3.43, "nearest_neighbours_Å": {"Ti": [2.14, 2.14, 2.15, 2.16, 2.19]}, "bader_charge_e": -0.88, "largest_move_of_a_film_atom_Å": 0.24, "it_and_its_neighbours_Å": "F 0.00 0.00 -3.43; Ti -1.71 0.32 -2.17; Ti 0.56 -1.64 -2.17; Ti -0.42 1.75 -4.61; Ti 1.79 -0.24 -4.61; Ti 1.15 1.32 -2.11"}}], "doubts": ["Some of these results are doubtful; see the notes after them."], "notes_on_the_results": {"doubts": ["The clean slab is 0.02 eV lower with spin in rev-vdW-DF2, with a moment of 5.1 μB. Every method's energy includes that gain, and the structure wasn't relaxed with it.", "The state at 2.2 Å isn't the lowest that was found. A structure with one of the film's atoms moved by over 1.5 Å lies 2.38 eV lower, in rev-vdW-DF2 on the structures' mesh, and such structures weren't sought for themselves."]}, "run_times": ["rev-vdW-DF2 single points on a crystal at several volumes in VASP (2 atoms): 539 s on 16 vCPUs (AMD EPYC).", "RPBE single points on a crystal at several volumes in VASP (2 atoms): 63 s on 16 vCPUs (AMD EPYC).", "BEEF-vdW single points on a crystal at several volumes in VASP (2 atoms): 542 s on 16 vCPUs (AMD EPYC).", "r²SCAN+rVV10 single points on a crystal at several volumes in VASP (2 atoms): 160 s on 16 vCPUs (AMD EPYC).", "a search with the learned potential PET-MAD, 4 runs (42 atoms): 29 to 201 s each on 16 vCPUs (AMD EPYC, Intel Xeon).", "rev-vdW-DF2 relaxation of a slab in VASP, with the learned potential PET-MAD choosing the steps, 10 runs (42 atoms): 1,529 to 9,979 s each on 16 vCPUs (AMD EPYC, Intel Xeon).", "rev-vdW-DF2 single point on a slab in VASP, with Bader's charges by critic2, 4 runs (42 atoms): 2,630 to 4,177 s each on 16 vCPUs (AMD EPYC, Intel Xeon).", "RPBE, BEEF-vdW and r²SCAN+rVV10 single points on a slab in VASP, 3 runs (42 atoms): 4,911 to 7,223 s each on 16 vCPUs (AMD EPYC, Intel Xeon).", "rev-vdW-DF2 test for spin in VASP, 3 runs (42 atoms): 7,704 to 10,992 s each on 16 vCPUs (AMD EPYC, Intel Xeon).", "rev-vdW-DF2 relaxation of a molecule, and its single points in four functionals, in VASP, 2 runs (2 atoms): 132 to 278 s each on 16 vCPUs (AMD EPYC, Intel Xeon)."]}